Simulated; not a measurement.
{"formula": "LaY2Ir9", "space_group": "R-3m", "property": "Mössbauer parameters", "of": {"nucleus": "193Ir"}, "method": {"name": "r²SCAN", "program": "dft", "known_error": "These runs use's own PAW data, which differ from the ground state's."}, "notes": ["Spin–orbit coupling is left out, which can move the gradients at and beside Ir. In our tests it moved some heavy elements' by next to nothing, and Bi's in Bi₂Se₃ by over half."], "structure": {"cell": {"a": 5.326, "c": 26.137}, "sites": [["La", "3a", 0, 0, 0], ["Y", "6c", 0, 0, 0.1396], ["Ir", "3b", 0, 0, 0.5], ["Ir", "6c", 0, 0, 0.3324], ["Ir", "18h", 0.1658, 0.8342, 0.4157]], "relaxed_in": "r²SCAN", "starting_structure": "a calculated one from the Alexandria database"}, "values": {"sites": {"Ir1": {"isomer_shift_mm_per_s": 0.9, "quadrupole_splitting_mm_per_s": -2.7, "Vzz_1e21_V_per_m2": -17.5, "asymmetry": 0, "Vzz_axis": "along c"}, "Ir2": {"isomer_shift_mm_per_s": 0.59, "quadrupole_splitting_mm_per_s": -2.56, "Vzz_1e21_V_per_m2": -16.6, "asymmetry": 0, "Vzz_axis": "along c"}, "Ir3": {"isomer_shift_mm_per_s": 1.06, "quadrupole_splitting_mm_per_s": -2.72, "Vzz_1e21_V_per_m2": -17.1, "asymmetry": 0.44, "Vzz_axis": "at 32° to its shortest bond (to Ir)"}}, "mean_isomer_shift_mm_per_s": 0.94}, "ground_state": {"method": "r²SCAN", "program": "dft", "energy_above_hull_meV_per_atom": 0, "magnetic_order": "none"}, "notes_on_the_results": {"notes": ["The parameters are for atoms at rest. Velocities are for the γ ray of 73 keV. The splitting has the sign of eQVzz, for the ground level's tabulated quadrupole moment Q of +751 mb (Stone, IAEA, INDC(NDS)-0833, 2021). A site's number counts its element's sites in the structure's order.", "By Löwdin's projections in the DFT code, Ir1's d orbitals hold 7.96 electrons, and dxy + dx²−y² − (dxz + dyz)/2 − dz² is +0.25, with z along the axis of Vzz; Ir2's d orbitals hold 7.95 electrons, and dxy + dx²−y² − (dxz + dyz)/2 − dz² is +0.33, with z along the axis of Vzz; Ir3's d orbitals hold 7.93 electrons, and dxy + dx²−y² − (dxz + dyz)/2 − dz² is +0.23, with z along the axis of Vzz. These counts move charge from anions to cations, so they compare only between sites with like neighbours, and to about 0.03 electron. A positive imbalance makes Vzz more positive, but uneven p orbitals, which aren't counted, often outweigh it.", "The isomer shift is against Ir metal, from the density at the nucleus by a straight line that is fitted to the measured shifts of 7 sites. So few sites make the known error itself unsure, and five of them are complex ions, which we calculated in salts of our own choice."]}, "run_times": {"this_property": ["r²SCAN single point with electric field gradients (12 atoms, 864 k-points): 1.9 min on 4 vCPUs (Intel Xeon).", "r²SCAN single point with electric field gradients on a coarser k-mesh as a check (12 atoms, 500 k-points): 47 s on 4 vCPUs (Intel Xeon).", "r²SCAN single point (12 atoms, 500 k-points): 31 s on 4 vCPUs (AMD EPYC).", "Together these used 13 vCPU-minutes."]}}